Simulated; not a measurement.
{"formula": "C12H13N3O4S", "space_group": "P-1", "property": "electric field gradients and quadrupole couplings", "method": {"name": "r²SCAN+rVV10", "program": "dft", "known_error": "In our tests on 74 crystals, 83 quadrupole couplings of various elements lay typically 10% from the measured ones, and within 25% four times in five, though small ones can be far off."}, "notes": ["The gradients are for atoms at rest. Vzz is the tensor's principal value of largest size. A coupling is the size of eQVzz/h, for the isotope's tabulated quadrupole moment Q (Stone, IAEA, INDC(NDS)-0833, 2021). A site's number counts its element's sites in the structure's order.", "Our tests had no ²H, and no ¹⁴N in a molecule. Where water or a CH₃, NH₃ or NH₄ group turns, a measured coupling is an average, and can be far smaller."], "caution": "Some of these results are doubtful; see the notes after them.", "values": {"sites": {"C1": {"Vzz_1e21_V_per_m2": 2.94, "asymmetry": 0.03}, "C2": {"Vzz_1e21_V_per_m2": 3.99, "asymmetry": 0.35}, "C3": {"Vzz_1e21_V_per_m2": 3.43, "asymmetry": 0.27}, "C4": {"Vzz_1e21_V_per_m2": 3.32, "asymmetry": 0.36}, "C5": {"Vzz_1e21_V_per_m2": -3.16, "asymmetry": 0.62}, "C6": {"Vzz_1e21_V_per_m2": 3.4, "asymmetry": 0.26}, "C7": {"Vzz_1e21_V_per_m2": 3.95, "asymmetry": 0.27}, "C8": {"Vzz_1e21_V_per_m2": 2.84, "asymmetry": 0.44}, "C9": {"Vzz_1e21_V_per_m2": 3.4, "asymmetry": 0.19}, "C10": {"Vzz_1e21_V_per_m2": 3.41, "asymmetry": 0.26}, "C11": {"Vzz_1e21_V_per_m2": 3.33, "asymmetry": 0.6}, "C12": {"Vzz_1e21_V_per_m2": -1.94, "asymmetry": 0.9}, "H1": {"Vzz_1e21_V_per_m2": 2.84, "asymmetry": 0.06, "isotope": "2H", "quadrupole_coupling_size_MHz": 0.196, "highest_NQR_line_MHz": 0.15}, "H2": {"Vzz_1e21_V_per_m2": 2.6, "asymmetry": 0.08, "isotope": "2H", "quadrupole_coupling_size_MHz": 0.18, "highest_NQR_line_MHz": 0.138}, "H3": {"Vzz_1e21_V_per_m2": 2.73, "asymmetry": 0.05, "isotope": "2H", "quadrupole_coupling_size_MHz": 0.189, "highest_NQR_line_MHz": 0.144}, "H4": {"Vzz_1e21_V_per_m2": 2.91, "asymmetry": 0.04, "isotope": "2H", "quadrupole_coupling_size_MHz": 0.201, "highest_NQR_line_MHz": 0.153}, "H5": {"Vzz_1e21_V_per_m2": 2.62, "asymmetry": 0.05, "isotope": "2H", "quadrupole_coupling_size_MHz": 0.181, "highest_NQR_line_MHz": 0.138}, "H6": {"Vzz_1e21_V_per_m2": 2.65, "asymmetry": 0.06, "isotope": "2H", "quadrupole_coupling_size_MHz": 0.183, "highest_NQR_line_MHz": 0.14}, "H7": {"Vzz_1e21_V_per_m2": 2.7, "asymmetry": 0.07, "isotope": "2H", "quadrupole_coupling_size_MHz": 0.187, "highest_NQR_line_MHz": 0.143}, "H8": {"Vzz_1e21_V_per_m2": 2.74, "asymmetry": 0.07, "isotope": "2H", "quadrupole_coupling_size_MHz": 0.189, "highest_NQR_line_MHz": 0.145}, "H9": {"Vzz_1e21_V_per_m2": 2.99, "asymmetry": 0.2, "isotope": "2H", "quadrupole_coupling_size_MHz": 0.207, "highest_NQR_line_MHz": 0.166}, "H10": {"Vzz_1e21_V_per_m2": 2.88, "asymmetry": 0.05, "isotope": "2H", "quadrupole_coupling_size_MHz": 0.199, "highest_NQR_line_MHz": 0.152}, "H11": {"Vzz_1e21_V_per_m2": 2.85, "asymmetry": 0.04, "isotope": "2H", "quadrupole_coupling_size_MHz": 0.197, "highest_NQR_line_MHz": 0.15}, "H12": {"Vzz_1e21_V_per_m2": 2.62, "asymmetry": 0.05, "isotope": "2H", "quadrupole_coupling_size_MHz": 0.181, "highest_NQR_line_MHz": 0.138}, "H13": {"Vzz_1e21_V_per_m2": 2.79, "asymmetry": 0.06, "isotope": "2H", "quadrupole_coupling_size_MHz": 0.193, "highest_NQR_line_MHz": 0.148}, "O1": {"Vzz_1e21_V_per_m2": -18.6, "asymmetry": 0.82, "isotope": "17O", "quadrupole_coupling_size_MHz": 11.5, "highest_NQR_line_MHz": 3.14}, "O2": {"Vzz_1e21_V_per_m2": -22.4, "asymmetry": 0.65, "isotope": "17O", "quadrupole_coupling_size_MHz": 13.9, "highest_NQR_line_MHz": 3.88}, "O3": {"Vzz_1e21_V_per_m2": -15.8, "asymmetry": 0.12, "isotope": "17O", "quadrupole_coupling_size_MHz": 9.78, "highest_NQR_line_MHz": 2.93}, "O4": {"Vzz_1e21_V_per_m2": -22.2, "asymmetry": 0.65, "isotope": "17O", "quadrupole_coupling_size_MHz": 13.7, "highest_NQR_line_MHz": 3.86}, "N1": {"Vzz_1e21_V_per_m2": -2.47, "asymmetry": 0.05, "Vzz_axis": "at 62° to its shortest bond (to O)", "isotope": "14N", "quadrupole_coupling_size_MHz": 1.22, "highest_NQR_line_MHz": 0.932}, "N2": {"Vzz_1e21_V_per_m2": -7.36, "asymmetry": 0.15, "Vzz_axis": "at 87° to its shortest bond (to C)", "isotope": "14N", "quadrupole_coupling_size_MHz": 3.64, "highest_NQR_line_MHz": 2.87}, "N3": {"Vzz_1e21_V_per_m2": -7.63, "asymmetry": 0.38, "Vzz_axis": "at 79° to the line to its nearest atom, an H", "isotope": "14N", "quadrupole_coupling_size_MHz": 3.77, "highest_NQR_line_MHz": 3.19}, "S": {"Vzz_1e21_V_per_m2": 19.2, "asymmetry": 0.99, "isotope": "33S", "quadrupole_coupling_size_MHz": 32.2, "highest_NQR_line_MHz": 18.6}}}, "structure": {"cell": {"a": 6.82, "b": 7.114, "c": 14.091, "alpha": 89.14, "beta": 82.6, "gamma": 67.38}, "sites": [["C", "2i", 0.0194, 0.1602, 0.3492], ["C", "2i", 0.0543, 0.6313, 0.1303], ["C", "2i", 0.0777, 0.2572, 0.5324], ["C", "2i", 0.1027, 0.2268, 0.9315], ["C", "2i", 0.1221, 0.7242, 0.4888], ["C", "2i", 0.1541, 0.7748, 0.5788], ["C", "2i", 0.2112, 0.4603, 0.7837], ["C", "2i", 0.2205, 0.1454, 0.3683], ["C", "2i", 0.2492, 0.1894, 0.4605], ["C", "2i", 0.3786, 0.314, 0.8392], ["C", "2i", 0.4151, 0.0734, 0.2954], ["C", "2i", 0.4429, 0.953, 0.8713], ["H", "2i", -0.0024, 0.1175, 0.279], ["H", "2i", 0.0605, 0.7158, 0.1937], ["H", "2i", 0.0576, 0.0992, 0.9515], ["H", "2i", 0.098, 0.2921, 0.6039], ["H", "2i", 0.1044, 0.3064, 0.9971], ["H", "2i", 0.2144, 0.5645, 0.0901], ["H", "2i", 0.205, 0.387, 0.7172], ["H", "2i", 0.2543, 0.5907, 0.7673], ["H", "2i", 0.2458, 0.2238, 0.1873], ["H", "2i", 0.3098, 0.765, 0.5926], ["H", "2i", 0.4069, 0.1708, 0.4754], ["H", "2i", 0.3938, 0.3966, 0.9009], ["H", "2i", 0.4668, 0.7459, 0.2054], ["O", "2i", 0.0041, 0.5352, 0.8396], ["O", "2i", 0.2774, 0.5837, 0.3374], ["O", "2i", 0.4061, 1.0072, 0.6805], ["O", "2i", 0.474, 0.6577, 0.4273], ["N", "2i", 0.3037, 0.6504, 0.4127], ["N", "2i", 0.3158, 0.1498, 0.8768], ["N", "2i", 0.3796, 0.1024, 0.2011], ["S", "2i", 0.4026, 0.7745, 0.9402]], "relaxed_in": "r²SCAN+rVV10", "starting_structure": "a measured one from the Crystallography Open Database"}, "ground_state": {"method": "r²SCAN+rVV10", "program": "dft", "energy_above_hull_meV_per_atom": 320, "magnetic_order": "none"}, "notes_on_the_results": {"notes": ["By Löwdin's projections, N1's p orbital along the axis of Vzz holds 1.13 electrons, and the two across it 1.06 each on average; N2's p orbital along the axis of Vzz holds 1.51 electrons, and the two across it 1.18 each on average; N3's p orbital along the axis of Vzz holds 1.60 electrons, and the two across it 1.23 each on average. These counts move charge from anions to cations, so they compare only between sites with like neighbours, and to about 0.03 electron. In our tests such counts followed large changes of a gradient, but not always those of about 10%.", "Where the asymmetry is near 1, Vzz's sign and axis say little.", "The remaining notes are on the crystal's structure and ground state.", "Its volume ends 6% smaller than in the measured structure from which it began. The calculation leaves out thermal and zero-point expansion.", "In our tests on crystals of molecules, so narrow a gap in r²SCAN+rVV10 was typically 25 to 40% narrower than HSE06's, which may itself be too narrow."]}, "run_times": {"this_property": ["r²SCAN+rVV10 single point with electric field gradients (66 atoms, 72 k-points): 43 s on 16 vCPUs (Intel Xeon).", "r²SCAN+rVV10 single point (66 atoms, 72 k-points): 27 s on 16 vCPUs (AMD EPYC).", "Together these used 19 vCPU-minutes."]}}